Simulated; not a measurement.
{"step": "CH2CH(CH)O* → CH2CH(C)O* + H*", "face": "Rh(211)", "about": "Part of a network of reactions for the thermal atomic layer deposition of Rh on itself. The slab was cut from the crystal at rev-vdW-DF2's lattice (a = 3.811 Å), and is 8.4 Å thick, with its lowest 50% of atoms held. It has (111) terraces three atoms wide, between (100) steps. In rev-vdW-DF2's tests of this slab with Cl, CO and an adatom, a finer k-mesh than the energies' moved an energy of adsorption by up to 0.02 eV (1.3%), a wider cell (where the site was the same) by 0.006 eV (0.4%), and more held layers by 0.03 eV (1.7%), where the percentages are of those energies' mean size. The clean slab has no moment in rev-vdW-DF2, but r²SCAN+rVV10 has a magnetic state that is 2 meV an atom lower, which isn't used.", "method": "Plane-wave PAW DFT in our DFT code. rev-vdW-DF2 made the structures and vibrations, from starts that learned potentials proposed, and r²SCAN+rVV10, optB88-vdW and RPBE are single points on those structures. optB88-vdW is close kin to rev-vdW-DF2, so their agreement shows little, and RPBE has no dispersion, so it binds large fragments too weakly. A star marks what is adsorbed. Each fragment is alone in its cell on a clean face, where a film that grows is crowded and rough. Energies are electronic, with no zero-point energy unless they say so. The slab is Rh72, with its lowest 36 atoms held, in a cell of 1.07 nm² by 25 Å, with a dipole correction. Its k-mesh is 2×2 shifted for structures and 3×3 for energies, which are extrapolated from a Gaussian smearing of 0.2 eV. Each energy had a search for lower electronic states. rev-vdW-DF2's also tested for a magnet, and the other methods have spin only where it found one. Wavenumbers are with the slab held still, so by the reduced mass the stretch of a bond to one of its atoms is too low, by up to about half where that atom is much the lighter. Reactants and products are each at their lowest found, and apart, from runs that aren't among those timed here. Atoms count as bonded within 1.22 times the sum of their covalent radii plus 0.1 Å, and hollows of different stacking aren't told apart.", "search": "The learned potential PET-MAD began 18 scans and 40 guesses with the bonds half made, and refined the lowest, which it also tried at 24 other places. Another learned potential climbed from 32 copies of the lowest tops. DFT tried 3 of the lowest paths, and a lower one may exist. Moves between sites and conformers are taken to be faster than the step. One calculator jumped between all these structures, which is the likely cause of any warning on its trajectory's energy.", "known_errors": ["Against 15 barriers of small molecules on Ru, Rh, Ir and NiAl, derived from measurements (three are those of functionals that match molecular beams, one of them RPBE), the mean absolute error was 0.41 eV (46% of the mean size) in rev-vdW-DF2, 0.50 (55%) in r²SCAN+rVV10, 0.35 (39%) in optB88-vdW and 0.16 (18%) in RPBE. On average rev-vdW-DF2 put the 7 from the gas 0.56 eV (77%) too low, the 5 splittings on the surface 0.29 eV (31%) too low and the 3 recombinations 0.28 eV (22%) too high. In rev-vdW-DF2, 29 differences between them of over 0.2 eV (0.87 on average) were 58% off, and 86% had the right sign. So rev-vdW-DF2 missed our pass mark (0.2 eV and 25%, with differences under 50% off and 85% right in sign). RPBE met it. Trends between faces are barely tested. No measured case had a halogen, a precursor or a large ligand, or was on Mo or a silicide.", "A random 162 steps were searched again on PET-MAD alone, about three times as hard and from another seed. In rev-vdW-DF2 its top was over 0.1 eV lower (about 14% of a typical barrier) in 24, and that much higher in 11. Only 10 of the lower ones were converged saddles that lead to the products, and those were at most 0.5 eV lower.", "As a test of the program alone, VASP made r²SCAN+rVV10 single points on the same structures for 1099 steps of smaller fragments without spin. Its barriers differed from our DFT code's by a mean 0.004 eV (0.6% of their mean size), and by at most 0.03."], "outcome": "The top is a saddle that was converged on DFT's forces, with a negative curvature along its mode. DFT relaxations from its two sides gave the structures before and after it. Those could stop at 0.05 eV/Å, so either may be a shelf and no true minimum.", "top_above_the_reactants_eV": {"rev-vdW-DF2": 0.5, "r²SCAN+rVV10": 0.52, "optB88-vdW": 0.58, "RPBE": 0.48, "range": "0.10 eV, 19% of their mean size (0.08 eV without RPBE)"}, "reaction_energy_eV": {"rev-vdW-DF2": -0.44, "r²SCAN+rVV10": -0.45, "optB88-vdW": -0.36, "RPBE": -0.62, "range": "0.26 eV, 56% of their mean size (0.09 eV without RPBE)", "signs": "agree"}, "rates": {"about": "By transition-state theory, at kT/h over the highest in free energy of the top and the two sides, with no tunnelling, diffusion or count of equivalent paths. Where two fragments meet, a constant is per site, and is to be multiplied by both coverages. The adsorbate's atoms vibrate harmonically on a rigid slab, with imaginary modes and those under 50 cm⁻¹ raised to that, which understates the entropy of what is loosely bound.", "°C": [200, 300, 400], "forward": {"rev-vdW-DF2_zero_point_change_to_the_top_eV": -0.16, "rev-vdW-DF2_prefactor_over_the_top_at_300_°C_per_s": "1.4e+13", "log10_rate_constant_per_s": {"rev-vdW-DF2": [9.5, 10.2, 10.7], "r²SCAN+rVV10": [9.2, 10.0, 10.5], "optB88-vdW": [8.7, 9.5, 10.1], "RPBE": [9.7, 10.4, 10.9], "range": [1.0, 0.9, 0.8], "range_without_RPBE": [0.8, 0.7, 0.6]}}, "backward": {"rev-vdW-DF2_zero_point_change_to_the_top_eV": -0.03, "rev-vdW-DF2_prefactor_over_the_top_at_300_°C_per_s": "7.3e+12", "log10_rate_constant_per_s": {"rev-vdW-DF2": [3.1, 4.8, 6.1], "r²SCAN+rVV10": [2.7, 4.5, 5.8], "optB88-vdW": [3.1, 4.8, 6.1], "RPBE": [1.4, 3.5, 4.9], "range": [1.7, 1.3, 1.2], "range_without_RPBE": [0.4, 0.3, 0.3]}}}, "in_rev-vdW-DF2": {"apart": {"CH2CH(CH)O*": "C to 2 Rh; C to 1 Rh; O to 2 Rh", "CH2CH(C)O*": "C to 3 Rh; C to 1 Rh; O to 1 Rh", "H*": "H to 2 Rh"}, "along_the_path": {"before": {"eV_against_the_top_on_the_structures_mesh": -0.4, "parting_C1–H2_Å": 1.12, "bonded": "C to 2 Rh; C to 1 Rh; O to 2 Rh"}, "top": {"eV_against_the_top_on_the_structures_mesh": 0.0, "parting_C1–H2_Å": 1.59, "bonded": "C to 3 Rh; H to 1 Rh; C to 1 Rh; O to 2 Rh"}, "after": {"eV_against_the_top_on_the_structures_mesh": -0.49, "parting_C1–H2_Å": 3.37, "bonded": "C to 3 Rh; H to 3 Rh; C to 1 Rh; O to 2 Rh"}}, "at_the_top": {"bonds_to_the_slab_Å": {"C1–Rh(s)": [1.97, 1.98, 2.09], "H2–Rh(s)": [1.64], "C5–Rh(s)": [2.06], "O8–Rh(s)": [2.12, 2.16]}, "own_bonds_Å": {"C1–C3": 1.53, "C3–H4": 1.11, "C3–C5": 1.52, "C5–H6": 1.1, "C5–H7": 1.1, "C3–O8": 1.46}, "bader_charge_e": -0.79, "bader_charges_e": {"C1": -0.31, "H2": -0.01, "C3": 0.47, "H4": 0.04, "C5": -0.13, "H6": 0.02, "H7": 0.03, "O8": -0.9}, "work_function_eV": {"clean": 5.15, "with_it": 4.86}, "d_band_centre_of_the_bonded_atoms_when_clean_eV": -1.78, "largest_move_of_a_slab_atom_Å": 0.23, "wavenumbers_cm-1": "769i 157 244 282 317 392 433 478 490 575 633 643 780 893 993 1021 1056 1196 1209 1361 1818 2845 2919 2979", "structure_Å": "C1 0.00 0.00 0.25; H2 1.35 -0.43 0.98; C3 -1.08 -0.23 1.31; H4 -0.87 0.39 2.21; C5 -1.18 -1.70 1.67; H6 -0.21 -2.11 1.98; H7 -1.93 -1.87 2.46; O8 -2.34 0.27 0.79; Rh(s) -0.44 -0.97 -1.43; Rh(s) 1.95 -0.11 -0.50; Rh(s) -0.05 1.73 -0.69; Rh(s) -1.85 -2.73 0.01; Rh(s) -2.48 0.83 -1.29; Rh(s) -3.90 -0.98 0.05"}}, "run_times": ["a search for a fragment's poses with the learned potential PET-MAD (80 atoms): 402 s on 16 vCPUs (AMD EPYC).", "a search for a step's saddles with the learned potential PET-MAD (80 atoms): 609 s on 16 vCPUs (Intel Xeon).", "rev-vdW-DF2 search for a saddle and its ends in our DFT code, with the learned potential PET-MAD choosing the steps, 2 runs (80 atoms): 858 to 1,411 s each on 16 vCPUs (Intel Xeon).", "rev-vdW-DF2 relaxation of a slab in our DFT code (72 atoms): 34 s on 16 vCPUs (AMD EPYC).", "rev-vdW-DF2 single point on a slab in our DFT code, with a search for lower electronic states, 3 runs (72 to 80 atoms): 25 to 394 s each on 16 vCPUs (AMD EPYC).", "r²SCAN+rVV10 single point on a slab in our DFT code, with a search for lower electronic states, 2 runs (72 to 80 atoms): 122 to 295 s each on 16 vCPUs (AMD EPYC, Intel Xeon).", "optB88-vdW single point on a slab in our DFT code, with a search for lower electronic states, 2 runs (72 to 80 atoms): 38 to 58 s each on 16 vCPUs (AMD EPYC).", "RPBE single point on a slab in our DFT code, with a search for lower electronic states, 2 runs (72 to 80 atoms): 29 to 67 s each on 16 vCPUs (AMD EPYC, Intel Xeon).", "searches for saddles and their ends with a learned potential, and not DFT (80 atoms): 24 s on one shared H100.", "rev-vdW-DF2 force constants of an adsorbate by finite differences in our DFT code, 2 runs (80 atoms): 578 to 811 s each on 16 vCPUs (AMD EPYC, Intel Xeon)."]}